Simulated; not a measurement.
{"formula": "BaSrGeS4", "space_group": "P2_1/m", "property": "point defect", "of": {"defect": "S vacancy", "site": ["S", "4f", 0.4998, 0.0051, 0.2503]}, "method": {"name": "DD-RSH-CAM supercell at one k-point, with the atoms held where r²SCAN+rVV10 left them after a search in PBEsol, and corrected for its size", "program": "VASP 6.6.1, with our DFT code for the band gap and the permittivities, and pydefect 0.10.1 for the correction", "known_error": "Seven anion vacancies' levels were 0.2 eV from measured ones on average."}, "notes": ["Only the nearest neighbours are listed, so longer bonds may be left out.", "The remaining notes are on the crystal's structure and ground state.", "The gap in r²SCAN+rVV10 is typically 20 to 30% too narrow, by our tests."], "caution": "Some of these results are doubtful; see the notes after them.", "structure": {"cell": {"a": 6.724, "b": 6.733, "c": 8.546, "beta": 108.42}, "sites": [["Ba", "2e", 0.2244, 0.25, 0.4287], ["Sr", "2e", 0.2756, 0.25, 0.9479], ["Ge", "2e", 0.7166, 0.25, 0.8045], ["S", "2e", 0.898, 0.25, 0.0686], ["S", "2e", 0.9101, 0.25, 0.6371], ["S", "4f", 0.4998, 0.0051, 0.2503]], "relaxed_in": "r²SCAN+rVV10", "starting_structure": "a calculated one from the Alexandria database"}, "values": {"host_band_gap_eV": 4.31, "stable_charges": [2, 0], "further_charges_may_be_stable": true, "transition_levels": [{"charges": "+2/0", "above_valence_band_eV": 1.84, "below_conduction_band_eV": 2.47}]}, "ground_state": {"method": "r²SCAN+rVV10", "program": "our DFT code", "energy_above_hull_meV_per_atom": 0, "magnetic_order": "none"}, "notes_on_the_results": {"notes": ["By its imaginary polar vibration the perfect crystal would distort at 0 K, and these numbers are for the undistorted form.", "Charges from +2 to 0 were calculated, in a supercell of 56 atoms whose images lie 11.3 Å apart. There, at one mean-value k-point, away from Γ, VASP relaxed seven defect structures with PBEsol, and then, with r²SCAN+rVV10, the best at each charge that the defect held. A relaxation stops, often at its first step in the second functional, once it is predicted to gain under 4 meV more in the first or 8 meV in the second, and that gain is counted. One that runs out of steps may have up to 50 meV left. The size correction (after Kumagai and Oba) uses a static permittivity taken as 10 to 90 by axis. In our DFT code's perturbation theory with r²SCAN a polar vibration is imaginary, at 31i cm⁻¹, so the crystal has no static permittivity of its own, and that vibration is taken as real and very soft. Of three sites it is on the one that is lowest at a charge of +2, by 0.51 and 0.87 eV in PBEsol. Its other charges were started only there, and on another site its levels may differ.", "VASP then ran DD-RSH-CAM on three of the defect's structures and on the perfect cell, with the atoms held. Those are the states that were stable in r²SCAN or might become so, and the hybrid hasn't tested any other charge. The valence-band top is the perfect cell's highest level, moved by r²SCAN's step from its k-point to the true top, and the gap of 4.3 eV is DD-RSH-CAM's by our DFT code. DD-RSH-CAM's share of exact exchange falls from 100% at short range to 22% at long range, which is the inverse of the crystal's electronic permittivity, and is half way between at 0.4 Å.", "As the Fermi level rises through the gap, the defect's charge goes from +2 to 0. (+2/0) lies 1.84 eV above the valence-band top and 2.47 eV below the conduction-band bottom. It takes more than one electron at once (negative U), and there the charge +1 lies 0.32 eV higher. No negative state was found to be stable in the gap.", "Counting from the valence-band top, the study from r²SCAN+rVV10's energies, in HSE06's gap of 3.5 eV, has (+2/0) at 1.16 eV. That puts (+2/0) 2.38 eV below HSE06's conduction-band bottom.", "At a charge of +2, one Ge atom nearby moves 1.0 Å away from the site, and then has 4 S at 2.15 to 2.46 Å. At a charge of 0, its nearest Ge (at first 2.20 Å away) moves about 0.45 Å inwards.", "No run was made at a negative charge, since the search stops where PBEsol shows no level of the defect's own for more electrons, so such a state isn't ruled out."]}, "run_times": {"this_property": ["Our DFT code, r²SCAN DFPT permittivity and Born charges with their ground state (14 atoms, 48 k-points, further k-points of its own for the field's response): 23 s on 16 vCPUs (AMD EPYC).", "Our DFT code, RPA@r²SCAN dielectric matrix at one q-point with its ground state (14 atoms, 2 k-points, 1,531 empty bands, 150 eV screening cutoff): 63 s on 16 vCPUs (Intel Xeon).", "Our DFT code, DD-RSH-CAM single point (14 atoms, 24 k-points): 1.9 min on 16 vCPUs (Intel Xeon).", "Our DFT code, DD-RSH-CAM's screened stand-in single point with band energies (14 atoms, 24 k-points, bands at 4 k-points): 79 s on 16 vCPUs (AMD EPYC).", "Our DFT code, r²SCAN single point, 2 runs (14 atoms): 8 s (24 k-points) and 26 s (96 k-points) on 4 vCPUs (AMD EPYC).", "Our DFT code, r²SCAN single point with band energies, 2 runs (14 atoms, 24 k-points): 8 s (bands at 37 k-points) and 10 s (bands at 84 k-points) on 16 vCPUs.", "Our DFT code, HSE06 single point with band energies (14 atoms, 24 k-points, bands at 4 k-points): 2.0 min on 16 vCPUs (AMD EPYC).", "Our DFT code, r²SCAN single point with band energies (14 atoms, 60 k-points, bands at 4 k-points): 14 s on 4 vCPUs (AMD EPYC).", "Our DFT code, r²SCAN DFPT Γ-point phonons, permittivity and Born charges with their ground state (14 atoms, 48 k-points, further k-points of its own for the field's response): 77 s on 16 vCPUs (AMD EPYC).", "pydefect, finite-size charge corrections, 10 runs: 2 to 3 s each on 4 vCPUs, summing to 26 s.", "Its runs, timed or not, include those on the perfect crystal, and the semilocal search for the defect's structures."]}}